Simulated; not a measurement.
{"formula": "La3Rh3Ga", "space_group": "Cmcm", "property": "plasma frequency and Fermi velocity", "method": {"name": "r²SCAN", "program": "The DFT code and BoltzTraP2 26.3.1", "known_error": "In our tests on 28 metals, its plasma frequencies missed the measured ones by 13% in the median and were mostly too high, most of all in the magnets Fe and FeSn, at 1.7 and 2.6 times the measured."}, "notes": ["BoltzTraP2 interpolated the bands from 836 irreducible k-points. The sums over the Fermi surface are at 300 K, without spin–orbit coupling. The plasma frequency is Drude's, unscreened. All electrons are taken to have one mean free path λ, which isn't calculated. Correlations that make electrons heavier are left out."], "values": {"plasma_frequency_eV": 2.52, "rms_fermi_velocity_1e5_m_per_s": 3.42, "resistivity_times_mean_free_path_1e-16_ohm_m2": 29.2, "lowest_plasma_frequency_eV": 1.91, "highest_plasma_frequency_eV": 3.36, "resistivity_times_mean_free_path_along_best_axis_1e-16_ohm_m2": 18.0, "resistivity_times_mean_free_path_along_worst_axis_1e-16_ohm_m2": 43.0}, "structure": {"cell": {"a": 4.154, "b": 11.058, "c": 13.818}, "sites": [["La", "4c", 0, 0.0277, 0.25], ["La", "8f", 0, 0.2974, 0.1069], ["Rh", "4c", 0, 0.7509, 0.25], ["Rh", "8f", 0, 0.4209, 0.5857], ["Ga", "4a", 0, 0, 0]], "relaxed_in": "r²SCAN", "starting_structure": "a calculated one from the Alexandria database"}, "ground_state": {"method": "r²SCAN", "program": "dft", "energy_above_hull_meV_per_atom": 39, "magnetic_order": "none"}, "notes_on_the_results": {"notes": ["The plasma frequency is 3.36 eV along a, 2.03 along b and 1.91 along c, with a root mean square of 2.52. On their own k-mesh, these sums have 0.47 states per eV and atom at the Fermi level.", "The resistivity times λ is 18.0 × 10⁻¹⁶ Ω m² along a, 42.2 along c and 43.0 along b, with a harmonic mean of 29.2."]}, "run_times": {"this_property": ["r²SCAN single point with band energies, 7 runs (14 atoms, 180 k-points): from 18 s (bands at 60 k-points) to 53 s (bands at 320 k-points) on 16 vCPUs (AMD EPYC), summing to 4.8 min.", "BoltzTraP2, band interpolation and Boltzmann transport, 4 runs (14 atoms, 10 bands): from 2 s (60 irreducible k-points) to 5 s (836 irreducible k-points) on 4 vCPUs, summing to 12 s.", "Together these used 77 vCPU-minutes."]}}